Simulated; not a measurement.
{"formula": "Cu2Sb3", "space_group": "R-3c", "property": "Mössbauer parameters", "of": {"nucleus": "121Sb"}, "method": {"name": "r²SCAN", "program": "dft", "known_error": "In our tests its isomer shifts missed 16 measured ones by 0.5 mm/s on average, and its quadrupole couplings missed 83 measured ones of various elements, three of them Sb's, by 10% in the median."}, "notes": ["The parameters are for atoms at rest. Velocities are for the γ ray of 37.13 keV. The coupling is eQVzz, for the ground level's tabulated quadrupole moment Q of −543 mb (Stone, IAEA, INDC(NDS)-0833, 2021).", "The isomer shift is against InSb, from the density at the nucleus by a straight line that is fitted to the measured shifts of 16 sites. In our tests that line put InSb itself at +0.47 mm/s, and not at zero. How well it ranks similar crystals hasn't been tested.", "Spin–orbit coupling is left out, which can move the gradients at and beside Sb. In our tests it moved some heavy elements' by next to nothing, and Bi's in Bi₂Se₃ by over half.", "Where the asymmetry is near 1, the signs and Vzz's axis say little."], "values": {"sites": {"Sb": {"isomer_shift_mm_per_s": -2.19, "quadrupole_coupling_mm_per_s": -5.73, "Vzz_1e21_V_per_m2": 13.1, "asymmetry": 0.88, "Vzz_axis": "at 75° to its shortest bond (to Cu)"}}}, "structure": {"cell": {"a": 7.021, "c": 15.165}, "sites": [["Cu", "12c", 0, 0, 0.1653], ["Sb", "18e", 0.3428, 0, 0.25]], "relaxed_in": "r²SCAN", "starting_structure": "a calculated one from the Alexandria database"}, "ground_state": {"method": "r²SCAN", "program": "dft", "energy_above_hull_meV_per_atom": 108, "magnetic_order": "none"}, "notes_on_the_results": {"notes": ["By Löwdin's projections, Sb's valence shell holds 1.83 s and 3.43 p electrons, of which the p orbital along the axis of Vzz holds 1.04 electrons, and the two across it 1.19 each on average. These counts move charge from anions to cations, so they compare only between sites with like neighbours, and to about 0.03 electron. In our tests an imbalance of under 0.2 electron followed the gradient poorly. In a few test crystals an s electron was worth about −19 mm/s of shift, and a p electron +1."]}, "run_times": {"this_property": ["r²SCAN single point with electric field gradients, 2 runs (10 atoms): 11 s (10×10×10 k-mesh) and 34 s (13×13×13 k-mesh) on 16 vCPUs.", "r²SCAN single point (10 atoms, 484 k-points): 41 s on 4 vCPUs (Intel Xeon).", "Together these used 15 vCPU-minutes."]}}